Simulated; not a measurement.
{"formula": "NaPr2RuO6", "space_group": "P2_1/c", "property": "magnetic ordering temperature, exchange couplings and magnons", "method": {"name": "r²SCAN fit to collinear orders' energies, with a classical Monte Carlo", "program": "Our DFT code and UppASD 6.0.2", "known_error": "On insulators in our tests, it came within a quarter of the measured ordering temperature for 8 of 17, and was mostly too high."}, "notes": ["These values belong to the calculated collinear order, which may well not be the real one, and another order would have others.", "The couplings are from the energies of collinear orders, with the relaxed crystal held. 17 runs were made, in cells of up to 40 atoms. The k-meshes have 16 to 36 points.", "The model leaves out anisotropy, which can hold a collinear order against a small gain.", "The Curie–Weiss temperature is much rougher than an ordering temperature, and can have the wrong sign where couplings compete.", "A coupling's neighbours are the number of such pairs that an atom of its first site has, on average.", "With the same couplings, quantum spins S would have mean-field and Curie–Weiss temperatures (S + 1)/S times as large as these classical ones.", "The remaining notes are on the crystal's structure and ground state.", "Pr is calculated as trivalent, with its 4f electrons held in the core, so their moment and levels are left out. Its PAW file is pslibrary's, regenerated with an added f projector that was set by agreement with VASP.", "Pr's filled 4f level can really lie above the anions' bands, and narrow the gap greatly.", "r²SCAN can choose the wrong magnetic order, or give one to a crystal that really has none."], "caution": "Some of these results are doubtful; see the notes after them.", "structure": {"cell": {"a": 5.538, "b": 5.943, "c": 9.63, "beta": 124.28}, "sites": [["Na", "2a", 0, 0, 0], ["Pr", "4e", 0.2283, 0.0708, 0.7476], ["Ru", "2d", 0.5, 0, 0.5], ["O", "4e", 0.1616, 0.1744, 0.4509], ["O", "4e", 0.27, 0.7205, 0.4374], ["O", "4e", 0.3787, 0.0425, 0.2685]], "relaxed_in": "r²SCAN", "starting_structure": "a measured one from the Crystallography Open Database"}, "values": {"neel_temperature_without_4f_moments_K": null, "mean_field_temperature_without_4f_moments_K": null, "curie_weiss_temperature_without_4f_moments_K": -57, "model_keeps_the_order": false, "magnon_bandwidth_meV": null, "mean_spins_with_what_they_induce_μB": {"Ru": 3.0}, "chief_couplings": [{"pair": "Ru–Ru", "distance_Å": 5.66, "neighbours": 4, "spins": "opposed", "J_meV": -1.03}, {"pair": "Ru–Ru", "distance_Å": 5.71, "neighbours": 4, "spins": "opposed", "J_meV": -1.47}, {"pair": "Ru–Ru", "distance_Å": 5.94, "neighbours": 2, "spins": "parallel", "J_meV": -2.19}, {"pair": "Ru–Ru", "distance_Å": 8.12, "neighbours": 2, "spins": "parallel", "J_meV": -0.13}]}, "ground_state": {"method": "r²SCAN", "program": "our DFT code", "energy_above_hull_meV_per_atom": 0, "magnetic_order_without_4f_moments": "antiferromagnetic"}, "notes_on_the_results": {"notes": ["They are fitted to E = −Σ J e·e over pairs of unit vectors, so a positive J favours parallel spins. There are 6 couplings, out to 8.1 Å, which take in those of longer bonds. Of the couplings, 2 are too small to tell from none, and taken as none. The fit misses the energies by 0.08 meV per spin, where those energies span 10.0 meV per spin. The 4f spins of Pr are left out, since those electrons are held in the core. So these results are for the other spins alone. In the real crystal the 4f spins couple to those, which can change the order, its temperature and its magnons, most where the other spins' own couplings are weak.", "All of one atom's couplings add up to: Ru +5.34 meV. In such a sum each counts as positive where it favours this order. In the model, parallel spins lie 10.0 meV per spin above this order, with the structure held.", "Cooled in UppASD, the model ends in a spiral or canted state, 0.99 meV per spin below this order. That gain is 27.1% of the cooled state's energy. In that state the Ru–Ru pairs at 5.71 Å that are opposed in this order have a mean cosine of −0.56, and the Ru–Ru pairs at 5.94 Å that are parallel in this order have a mean cosine of −0.38.", "In a classical Monte Carlo (UppASD) the cooled state orders at 16 K, against 28 K in mean field. Since that state isn't the collinear order that was calculated, neither of its temperatures is given as a value.", "The remaining notes are on the crystal's structure and ground state.", "Without a U, the gap in r²SCAN of a compound with moments on an open d shell can be several times too narrow.", "The ground state leaves out spin–orbit coupling, which is strong on Ru, and can change or remove the moments, and with them the order and any gap."]}, "run_times": {"this_property": ["Our DFT code, r²SCAN single point, 16 runs (spin-polarised): from 11 s to 32 s (both of those: 40 atoms, 16 k-points) on 16 vCPUs (AMD EPYC), summing to 4.8 min.", "Our DFT code, r²SCAN single point (20 atoms, 36 k-points, spin-polarised): 18 s on 4 vCPUs (AMD EPYC).", "UppASD, classical Heisenberg Monte Carlo temperature scan with the model's ground state (2 spins and 12 couplings per cell, supercells of some thousands of spins): 28 s on 16 vCPUs (AMD EPYC).", "Together these used 85 vCPU-minutes."]}}